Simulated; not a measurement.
{"series": "cyclo[CH2CH2CH2CHCH2CH2CHCH]* → cod* + H* (cod is 1,5-cyclooctadiene, C8H12), on the clean faces of conductors", "what_changes": "the face", "about": "These values are gathered from the members' own records, and the series may have further members that aren't given here. A pair of members is compared in the methods that have both. The methods disagree on it if two put it in opposite orders, each by more than any stated margin, and it's otherwise too close to tell if one is within that margin. Signs are counted likewise. A percentage is null where the mean size is within the margin. Agreement between methods doesn't show that they're right.", "quantities": [{"quantity": "the reaction's energy, in eV", "methods_and_checks": ["Plane-wave PAW DFT. rev-vdW-DF2 made the structures and vibrations, from starts that learned potentials proposed, and r²SCAN+rVV10, optB88-vdW and RPBE are single points on those structures. optB88-vdW is close kin to rev-vdW-DF2, so their agreement shows little, and RPBE has no dispersion, so it binds large fragments too weakly. A star marks what is adsorbed. Each fragment is alone in its cell on a clean face, where a film that grows is crowded and rough. Energies are electronic, with no zero-point energy unless they say so. Against 9 binding energies of H, O and small molecules on Ru, Rh and Ir, derived from measurements, the mean absolute error was 0.33 eV (29% of the mean size) in rev-vdW-DF2, 0.49 (43%) in r²SCAN+rVV10, 0.33 (29%) in optB88-vdW and 0.29 (25%) in RPBE. In rev-vdW-DF2, all of them were too strong. RPBE's error is mostly that of NH₃ and two alkanes, which it binds too weakly or not at all. In rev-vdW-DF2, 7 differences between them of over 0.2 eV (0.61 on average) were 25% off, and 100% had the right sign. So rev-vdW-DF2 missed our pass mark (0.2 eV and 25%, with differences under 50% off and 85% right in sign). Trends between faces are barely tested. No measured case had a halogen, a precursor or a large ligand, or was on Mo or a compound."], "members": [{"member": "Cu(111)", "rev-vdW-DF2": -0.11, "r²SCAN+rVV10": -0.11, "optB88-vdW": -0.13, "RPBE": -0.39}, {"member": "Ir(100)", "rev-vdW-DF2": -0.56, "r²SCAN+rVV10": -0.64, "optB88-vdW": -0.48, "RPBE": -0.45}, {"member": "Ir(111)", "rev-vdW-DF2": -0.05, "r²SCAN+rVV10": -0.11, "optB88-vdW": -0.01, "RPBE": 0.0}, {"member": "Ir(211)", "rev-vdW-DF2": -0.74, "r²SCAN+rVV10": -0.83, "optB88-vdW": -0.7, "RPBE": -0.7}, {"member": "IrAl(110)", "rev-vdW-DF2": -0.58, "r²SCAN+rVV10": -0.73, "optB88-vdW": -0.47, "RPBE": -0.47}, {"member": "IrSi(011)", "rev-vdW-DF2": 0.4, "r²SCAN+rVV10": 0.23, "optB88-vdW": 0.6, "RPBE": 0.63}, {"member": "Pt(111)", "rev-vdW-DF2": -0.01, "r²SCAN+rVV10": -0.11, "optB88-vdW": 0.1, "RPBE": 0.13}, {"member": "PtSi(011)", "rev-vdW-DF2": 0.19, "r²SCAN+rVV10": 0.16, "optB88-vdW": 0.13, "RPBE": -0.4}, {"member": "Rh(100)", "rev-vdW-DF2": -0.31, "r²SCAN+rVV10": -0.32, "optB88-vdW": -0.29, "RPBE": -0.26}, {"member": "Rh(111)", "rev-vdW-DF2": -0.3, "r²SCAN+rVV10": -0.43, "optB88-vdW": -0.21, "RPBE": -0.24}, {"member": "Rh(211)", "rev-vdW-DF2": -0.47, "r²SCAN+rVV10": -0.5, "optB88-vdW": -0.52, "RPBE": -0.56}, {"member": "Ru(0001)", "rev-vdW-DF2": -0.33, "r²SCAN+rVV10": -0.38, "optB88-vdW": -0.19, "RPBE": -0.17}, {"member": "η₂-CuAl(001)", "rev-vdW-DF2": 0.46, "r²SCAN+rVV10": 0.54, "optB88-vdW": 0.41, "RPBE": 0.16}, {"member": "θ-CuAl₂(001)", "rev-vdW-DF2": 0.54, "r²SCAN+rVV10": 0.51, "optB88-vdW": 0.48, "RPBE": 0.23}, {"member": "θ-CuAl₂(101)", "rev-vdW-DF2": 0.62, "r²SCAN+rVV10": 0.69, "optB88-vdW": 0.6, "RPBE": 0.56}], "agreement": {"margin": 0.05, "all methods but RPBE": {"on_each_member's_sign": {"agree": 13, "disagree": 1, "too_close_to_tell": 1}, "on_each_pair's_order": {"agree": 91, "disagree": 4, "too_close_to_tell": 10}}, "all methods": {"on_each_member's_sign": {"agree": 12, "disagree": 2, "too_close_to_tell": 1}, "on_each_pair's_order": {"agree": 81, "disagree": 15, "too_close_to_tell": 9}}, "r²SCAN+rVV10 against rev-vdW-DF2": {"on_each_member's_sign": {"agree": 13, "disagree": 0, "too_close_to_tell": 2}, "on_each_pair's_order": {"agree": 97, "disagree": 0, "too_close_to_tell": 8}, "mean_difference": -0.052, "mean_absolute_difference_as_percent_of_the_mean_size": 19.0, "mean_absolute_difference_in_changes_between_members_as_percent_of_their_mean_size": 16.1}, "optB88-vdW against rev-vdW-DF2": {"on_each_member's_sign": {"agree": 13, "disagree": 0, "too_close_to_tell": 2}, "on_each_pair's_order": {"agree": 94, "disagree": 2, "too_close_to_tell": 9}, "mean_difference": 0.038, "mean_absolute_difference_as_percent_of_the_mean_size": 19.2, "mean_absolute_difference_in_changes_between_members_as_percent_of_their_mean_size": 18.4}, "RPBE against rev-vdW-DF2": {"on_each_member's_sign": {"agree": 12, "disagree": 1, "too_close_to_tell": 2}, "on_each_pair's_order": {"agree": 84, "disagree": 13, "too_close_to_tell": 8}, "mean_difference": -0.0453, "mean_absolute_difference_as_percent_of_the_mean_size": 45.5, "mean_absolute_difference_in_changes_between_members_as_percent_of_their_mean_size": 48.4}}}, {"quantity": "the barrier, as the rise from the reactants to the highest of them, the top and the products, in eV", "methods_and_checks": ["Plane-wave PAW DFT. rev-vdW-DF2 made the structures and vibrations, from starts that learned potentials proposed, and r²SCAN+rVV10, optB88-vdW and RPBE are single points on those structures. optB88-vdW is close kin to rev-vdW-DF2, so their agreement shows little, and RPBE has no dispersion, so it binds large fragments too weakly. A star marks what is adsorbed. Each fragment is alone in its cell on a clean face, where a film that grows is crowded and rough. Energies are electronic, with no zero-point energy unless they say so. Against 15 barriers of small molecules on Ru, Rh, Ir and NiAl, derived from measurements (three are those of functionals that match molecular beams, one of them RPBE), the mean absolute error was 0.41 eV (46% of the mean size) in rev-vdW-DF2, 0.50 (55%) in r²SCAN+rVV10, 0.35 (39%) in optB88-vdW and 0.16 (18%) in RPBE. On average rev-vdW-DF2 put the 7 from the gas 0.56 eV (77%) too low, the 5 splittings on the surface 0.29 eV (31%) too low and the 3 recombinations 0.28 eV (22%) too high. In rev-vdW-DF2, 29 differences between them of over 0.2 eV (0.87 on average) were 58% off, and 86% had the right sign. So rev-vdW-DF2 missed our pass mark (0.2 eV and 25%, with differences under 50% off and 85% right in sign). RPBE met it. Trends between faces are barely tested. No measured case had a halogen, a precursor or a large ligand, or was on Mo or a silicide."], "members": [{"member": "Cu(111)", "rev-vdW-DF2": 0.62, "r²SCAN+rVV10": 0.62, "optB88-vdW": 0.71, "RPBE": 0.38}, {"member": "Ir(100)", "rev-vdW-DF2": 0.43, "r²SCAN+rVV10": 0.42, "optB88-vdW": 0.51, "RPBE": 0.5}, {"member": "Ir(111)", "rev-vdW-DF2": 0.8, "r²SCAN+rVV10": 0.77, "optB88-vdW": 0.85, "RPBE": 0.79}, {"member": "Ir(211)", "rev-vdW-DF2": 0.21, "r²SCAN+rVV10": 0.18, "optB88-vdW": 0.27, "RPBE": 0.24}, {"member": "IrAl(110)", "rev-vdW-DF2": 0.66, "r²SCAN+rVV10": 0.52, "optB88-vdW": 0.78, "RPBE": 0.77}, {"member": "IrSi(011)", "rev-vdW-DF2": 1.04, "r²SCAN+rVV10": 1.0, "optB88-vdW": 1.18, "RPBE": 1.13}, {"member": "Pt(111)", "rev-vdW-DF2": 0.87, "r²SCAN+rVV10": 0.88, "optB88-vdW": 0.91, "RPBE": 0.93}, {"member": "PtSi(011)", "rev-vdW-DF2": 1.89, "r²SCAN+rVV10": 1.95, "optB88-vdW": 1.84, "RPBE": 1.8}, {"member": "Rh(100)", "rev-vdW-DF2": 0.44, "r²SCAN+rVV10": 0.45, "optB88-vdW": 0.47, "RPBE": 0.45}, {"member": "Rh(111)", "rev-vdW-DF2": 0.46, "r²SCAN+rVV10": 0.42, "optB88-vdW": 0.51, "RPBE": 0.43}, {"member": "Rh(211)", "rev-vdW-DF2": 0.27, "r²SCAN+rVV10": 0.29, "optB88-vdW": 0.26, "RPBE": 0.18}, {"member": "Ru(0001)", "rev-vdW-DF2": 0.5, "r²SCAN+rVV10": 0.53, "optB88-vdW": 0.6, "RPBE": 0.65}, {"member": "η₂-CuAl(001)", "rev-vdW-DF2": 1.51, "r²SCAN+rVV10": 1.54, "optB88-vdW": 1.55, "RPBE": 1.54}, {"member": "θ-CuAl₂(001)", "note": "The top moves an atom of the slab by 0.82 Å, so it doesn't simply lie on the face as that was cut.", "rev-vdW-DF2": 1.18, "r²SCAN+rVV10": 1.21, "optB88-vdW": 1.12, "RPBE": 1.31}, {"member": "θ-CuAl₂(101)", "rev-vdW-DF2": 1.35, "r²SCAN+rVV10": 1.41, "optB88-vdW": 1.38, "RPBE": 1.34}], "agreement": {"margin": 0.05, "all methods but RPBE": {"on_each_member's_sign": {"agree": 15, "disagree": 0}, "on_each_pair's_order": {"agree": 97, "disagree": 2, "too_close_to_tell": 6}}, "all methods": {"on_each_member's_sign": {"agree": 15, "disagree": 0}, "on_each_pair's_order": {"agree": 91, "disagree": 6, "too_close_to_tell": 8}}, "r²SCAN+rVV10 against rev-vdW-DF2": {"on_each_member's_sign": {"agree": 15, "disagree": 0}, "on_each_pair's_order": {"agree": 99, "disagree": 0, "too_close_to_tell": 6}, "mean_difference": -0.00267, "mean_absolute_difference_as_percent_of_the_mean_size": 4.4, "mean_absolute_difference_in_changes_between_members_as_percent_of_their_mean_size": 9.7}, "optB88-vdW against rev-vdW-DF2": {"on_each_member's_sign": {"agree": 15, "disagree": 0}, "on_each_pair's_order": {"agree": 98, "disagree": 1, "too_close_to_tell": 6}, "mean_difference": 0.0473, "mean_absolute_difference_as_percent_of_the_mean_size": 7.8, "mean_absolute_difference_in_changes_between_members_as_percent_of_their_mean_size": 11.6}, "RPBE against rev-vdW-DF2": {"on_each_member's_sign": {"agree": 15, "disagree": 0}, "on_each_pair's_order": {"agree": 93, "disagree": 4, "too_close_to_tell": 8}, "mean_difference": 0.014, "mean_absolute_difference_as_percent_of_the_mean_size": 9.4, "mean_absolute_difference_in_changes_between_members_as_percent_of_their_mean_size": 20.2}}}]}